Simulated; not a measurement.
{"formula": "Cs3RbMo2S8", "space_group": "P-3m1", "property": "band gap", "method": {"name": "HSE06, without phonons or spin–orbit coupling, but for the values that name the coupling", "program": "dft", "known_error": "In our tests on 150 semiconductors to which it gave 1 to 4 eV, HSE06 missed the measured gap by 0.3 eV on average, and was up to about 1 eV too narrow in ionic ones."}, "caution": "The crystal's structure or ground state is in some doubt; see the notes after the results.", "values": {"band_gap_eV": 2.6, "gap_type": "indirect", "valence_top_at": "Γ", "conduction_bottom_at": "M", "least_direct_gap_eV": 2.65, "least_direct_gap_at": "M", "band_gap_with_spin_orbit_eV": 2.59}, "structure": {"cell": {"a": 7.4, "c": 10.088}, "sites": [["Cs", "1a", 0, 0, 0], ["Cs", "2d", "1/3", "2/3", 0.3517], ["Rb", "1b", 0, 0, 0.5], ["Mo", "2d", "1/3", "2/3", 0.7942], ["S", "2d", "1/3", "2/3", 1.0079], ["S", "6i", 0.173, 0.827, 0.7185]], "relaxed_in": "r²SCAN+rVV10", "starting_structure": "a calculated one from the Alexandria database"}, "ground_state": {"method": "r²SCAN+rVV10", "program": "dft", "energy_above_hull_meV_per_atom": 65, "band_gap_eV": 2.02, "magnetic_order": "none"}, "notes_on_the_results": {"notes": ["The gap with spin–orbit coupling is HSE06's, less the 0.01 eV that the coupling takes from the gap in r²SCAN on this structure.", "The remaining notes are on the crystal's structure and ground state.", "The crystal's relaxation moved far from the starting structure."]}, "run_times": {"this_property": ["HSE06 single point with band energies (14 atoms, 18 k-points, bands at 2 k-points): 22 s on 16 vCPUs (Intel Xeon).", "r²SCAN single point, 2 runs (14 atoms): 13 s (18 k-points) and 22 s (100 k-points) on 4 vCPUs (Intel Xeon).", "r²SCAN single point with band energies, 2 runs (14 atoms, 18 k-points): 10 s (bands at 12 k-points) and 18 s (bands at 25 k-points) on 4 vCPUs (Intel Xeon).", "r²SCAN+SOC single point with band energies (14 atoms, 18 k-points, with a search for the band edges over many further k-points): 13 s on 16 vCPUs (Intel Xeon).", "Together these used 14 vCPU-minutes.", "Of these, the runs added for a study of the band edges with spin–orbit coupling (methods run: r²SCAN, r²SCAN+SOC) used 7.7 vCPU-minutes.", "A calculation may also rest on runs that weren't added for it."]}}